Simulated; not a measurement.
{"formula": "CaAgSn2", "space_group": "P4/mmm", "property": "electric field gradients and quadrupole couplings", "method": {"name": "r²SCAN", "program": "dft", "known_error": "In our tests on 74 crystals, 83 quadrupole couplings of various elements lay typically 10% from the measured ones, and within 25% four times in five, though small ones can be far off."}, "notes": ["The gradients are for atoms at rest. Vzz is the tensor's principal value of largest size. A coupling is the size of eQVzz/h, for the isotope's tabulated quadrupole moment Q (Stone, IAEA, INDC(NDS)-0833, 2021).", "Spin–orbit coupling is left out, which can move the gradients at and beside Sn. In our tests it moved some heavy elements' by next to nothing, and Bi's in Bi₂Se₃ by over half.", "The remaining notes are on the crystal's structure and ground state.", "r²SCAN puts grey tin, the reference for Sn, about 0.1 eV per atom too far below white tin, the metal (against the real difference in Mehl et al., arXiv:2010.07168). So a metal's formation energy can be about 0.1 eV too high for each Sn atom, as our fit to measured intermetallics also finds, with a wide scatter. That changes its energy above the hull only where elemental Sn is a competing phase."], "caution": "Some of these results are doubtful; see the notes after them.", "structure": {"cell": {"a": 4.612, "c": 4.528}, "sites": [["Ca", "1a", 0, 0, 0], ["Ag", "1c", 0.5, 0.5, 0], ["Sn", "2e", 0, 0.5, 0.5]], "relaxed_in": "r²SCAN", "starting_structure": "a calculated one from the Alexandria database"}, "values": {"sites": {"Ca": {"Vzz_1e21_V_per_m2": 0.24, "asymmetry": 0.0, "Vzz_axis": "along c", "isotope": "43Ca", "quadrupole_coupling_size_MHz": 0.232, "highest_NQR_line_MHz": 0.05}, "Ag": {"Vzz_1e21_V_per_m2": -1.33, "asymmetry": 0.0}, "Sn": {"Vzz_1e21_V_per_m2": 15.1, "asymmetry": 0.47}}}, "ground_state": {"method": "r²SCAN", "program": "dft", "energy_above_hull_meV_per_atom": 114, "magnetic_order": "none"}, "notes_on_the_results": {"notes": ["At Ag and Sn, a coarser mesh of k-points may change the gradient by up to a quarter, or by 0.04 × 10²¹ V/m² where it is small.", "The remaining notes are on the crystal's structure and ground state.", "Another structure of this formula, one from Alexandria in space group I4/mmm, lies 37 meV per atom below the crystal."]}, "run_times": {"this_property": ["r²SCAN single point with electric field gradients (4 atoms, 10,368 k-points): 22 s on 16 vCPUs (Intel Xeon).", "r²SCAN single point with electric field gradients (4 atoms, 4,050 k-points): 44 s on 4 vCPUs (Intel Xeon).", "Together these used 8.8 vCPU-minutes."]}}